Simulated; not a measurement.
{"formula": "La2MgMnO6", "space_group": "R-3", "property": "vacancy", "of": {"defect": "Mg vacancy", "charge": 0}, "method": {"name": "r²SCAN+U (U = 1.7 eV on Mn) supercell, relaxed in a fixed cell", "program": "dft", "known_error": ""}, "notes": ["It is in an antiferromagnetic supercell of 80 atoms that repeats every 10.9 Å.", "In the compound the chemical potential of Mg is at most its element's, and wherever it is lower, the vacancy costs less by as much.", "Only the neutral defect was calculated, though in a crystal with a gap a charged one may cost less.", "The remaining notes are on the crystal's structure and ground state.", "In our tests on oxides, the gap in r²SCAN with a U missed measured ones by 0.5 eV on average, and was about as often too wide as too narrow.", "r²SCAN+U can choose the wrong magnetic order, or give one to a crystal that really has none."], "caution": "Some of these results are doubtful; see the notes after them.", "structure": {"cell": {"a": 5.517, "c": 13.282}, "sites": [["La", "6c", 0, 0, 0.2505], ["Mg", "3a", 0, 0, 0], ["Mn", "3b", 0, 0, 0.5], ["O", "18f", 0.0138, 0.4483, 0.2479]], "relaxed_in": "r²SCAN+U (U = 1.7 eV on Mn)", "starting_structure": "a calculated one from the Materials Project"}, "values": {"formation_energy_with_its_atom_put_in_its_element_eV": 8.94, "element_as": "hcp Mg (space group P6_3/mmc)", "change_of_net_moment_muB": null}, "ground_state": {"method": "r²SCAN+U", "program": "dft", "energy_above_hull_meV_per_atom": 0, "magnetic_order": "antiferromagnetic"}, "notes_on_the_results": {"notes": ["Relaxing moves the nearest atoms: 6 O by 0.06 Å outwards.", "It has a net moment of 1.68 μB. This cell's electrons don't divide between the spins in whole numbers, as a lone defect's would, so its moment is unsure. The crystal's gap in r²SCAN+U is 2.94 eV, and the vacancy leaves 2.0 holes in the valence band or near it. Electrons or holes crowd the band of so small a cell, and an estimate of that, 0.13 eV, has been taken off the energy. Even so, the vacancy's energy can lie 0.5 eV from a lone one's.", "If Mg's charge in the crystal is +2, as was assumed, its vacancy leaves two holes. A U can hold them on single atoms, so relaxations were started with them on chosen atoms, and with none chosen. In the lowest, no single atom with a U takes up much of them. Every start ended in that state. No start put a lone hole on a single anion. Other placements may be lower.", "A learned potential (PET-OMat) gave DFT its first guess, and found no other low minimum by pushing the atoms around this vacancy. Two further starting structures for DFT had a new bond between two of the vacancy's anions. Those gave no clearly lower form. Also relaxed: the same site from a starting structure with bonded anions, 0.20 eV higher (its largest move is O's 1.10 Å and its shortest new contact is O–O at 1.46 Å); the same site from a starting structure with bonded anions, 0.38 eV higher (its largest move is O's 1.26 Å and its shortest new contact is O–O at 1.45 Å)."]}, "run_times": {"this_property": ["The learned potential PET-OMat, relaxations of a supercell with a vacancy (79 atoms, 1 defect position): 81 s on 16 vCPUs (AMD EPYC).", "r²SCAN+U relaxation in a fixed cell, 10 runs (9 k-points, spin-polarised): from 43 s (80 atoms, 5 steps) to 3.9 min (79 atoms, 9 steps) on 16 vCPUs (AMD EPYC), summing to 20 min.", "r²SCAN+U single point, 4 runs (spin-polarised): from 8 s (20 atoms, 36 k-points) to 96 s (79 atoms, 16 k-points) on 16 vCPUs (AMD EPYC), summing to 3.2 min.", "Together these used 6.6 vCPU-hours.", "Its runs, timed or not, include those on the perfect crystal, but not any shared ones behind its element's energy."]}}